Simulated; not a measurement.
{"material": "amorphous SiO₂/largely crystalline HfO₂ with an oxide layer of 50% Gd and 50% Sm", "family": "dipole layers between amorphous silica and largely crystalline hafnia", "design": {"dopant": "Sm", "codopant": "Gd", "share": 50}, "added_cations_1e14_per_cm2": {"Gd": 3.63, "Sm": 3.63}, "method": "Learned potentials made this structure. NEP89 quenched the two films, and PET-MAD relaxed them, and then, with every mass set to 25 u, melted the middle of the stack at 5000 K, held it at 3200 K for 4.5 ps, cooled it to 1400 K in 9 ps and then to 100 K, and relaxed it. r²SCAN in VASP at 420 eV (PAW, Γ point, dipole correction) then relaxed it for up to 12 steps, towards 0.12 eV/Å. Atoms tagged 0 stayed where the potentials put them, and those tagged 2 moved as one body. A threshold shift is the vacuum step of a blank, which is the same stack with a layer of HfO₂, less this stack's. The learned potential is poor for open 4f shells, so it melted Y in place of Gd, and only the DFT relaxation tells the two apart. There Gd is trivalent, with its 4f electrons held in the core, so their levels are left out of the gap. The learned potential is poor for open 4f shells, so it melted Y in place of Sm, and only the DFT relaxation tells the two apart. There Sm is trivalent, with its 4f electrons held in the core, so their levels are left out of the gap. Our DFT code has no PAW file of Eu, Gd or Yb with 4f in the core, so VASP calculated these cells. The undoped ones are our DFT code's.", "check_against_measurements": "This method missed its check: for six elements, differences between mean shifts were 0.32 V off, where 0.25 was allowed and predicting no change gives 0.44. That supports a large change's direction, and not its size. The other quantities are unchecked. Measured with Gd alone, in other stacks: about −0.35 V from a cap of unknown dose, though +0.11 V without the gate's silicon overlayer (Caraveo-Frescas et al., Applied Physics Letters, 2012). No measured shift was compared for Sm.", "limits": "There is no silicon channel, gate metal or fixed charge, and the layer was put at the interface by hand. The potentials have no explicit long-range electrostatics. PET-MAD's energies favour large dipoles more than r²SCAN's do, so it probably exaggerates differences between layers. The slab's free faces can set its gap. The melt's height is fixed by an assumed volume for each oxide, which the added thickness mostly repeats.", "note": "This is one small glass. Its step scatters from glass to glass by 0.6 to 1.2 V, depending on the layer, so only the mean of many is a prediction. A state's shares are of its weight inside VASP's PAW spheres, and another division would give other shares.", "caution": "Some of these results are doubtful; see the notes after them.", "zero_of_the_shifts": "The blank only adds HfO₂ to HfO₂, which should shift nothing, yet its vacuum step lies 0.26 ± 0.05 V from that of the stack with no layer, for an unknown cause. So the zero of these shifts is unsure by about that much, and those from the blank were mostly more negative than the measured ones.", "threshold_shift_of_all_cells_V": {"mean": -0.564, "standard_error": 0.083, "cells": 127, "mean_from_the_stack_with_no_layer": -0.296}, "r2SCAN": {"vacuum_step_hafnia_less_silica_eV": -0.406, "slab_gap_eV": 3.946, "highest_filled_state_shares": {"O": 0.93, "Si": 0.0, "Hf": 0.04, "Sm": 0.01, "Gd": 0.02}, "lowest_empty_state_shares": {"O": 0.17, "Si": 0.03, "Hf": 0.08, "Sm": 0.56, "Gd": 0.16}, "threshold_shift_V": -0.57, "largest_force_left_eV_per_angstrom": 0.101, "dopants": {"Gd": {"effective_coordination_number": 5.36, "oxygen_bond_angstrom": 2.32, "share_of_its_oxygens_on_Si": 0.05, "share_of_its_oxygens_on_Hf": 1.0}, "Sm": {"effective_coordination_number": 5.62, "oxygen_bond_angstrom": 2.359, "share_of_its_oxygens_on_Si": 0.45, "share_of_its_oxygens_on_Hf": 0.75}}, "Si_O_Si_bridges": 42, "oxygens_on_one_Si": 12, "O_O_bonds": 0}, "structure_from_the_learned_potentials": {"cell_angstrom": [10.5, 10.5, 30.0], "elements": "O O O O O O Si O Si Si Si O O O O O Si Si Si O O O O O O Si Si Si O O O Si O O O O Si O O O O Si O O O O Si Si O O Si Si O O Si O O O O O Si Si Si Si O O O Si O O O Si O O Hf O O Hf O Hf O O O Hf O Hf O O O O Hf O Hf Hf Hf Hf O O O O O O Hf O O O Hf O Hf O O O O Hf O O Hf Hf O O O Hf O O Hf O Hf O O O Hf Hf O O O Hf Hf O O O O Hf O O Sm O O O O O Gd Gd Sm O Gd O Sm O Sm O Gd O O O", "tags": "10111001101101000101001001100010000101111001000010001111001111100101010121112212222122111221211121121122211112112222121221122112211122122111222111111111111111111111", "positions_angstrom": [[7.864, 2.322, 10.492], [5.072, 6.774, 6.794], [6.352, 5.934, 10.594], [5.221, 5.818, 13.207], [0.781, 5.545, 12.608], [7.881, 7.636, 6.457], [1.552, 8.604, 6.8], [6.426, 8.394, 11.157], [3.287, 6.004, 9.968], [4.148, 9.952, 6.632], [7.324, 9.726, 11.22], [4.259, 7.368, 10.043], [2.979, 3.093, 6.702], [6.317, 0.176, 12.12], [3.766, 5.393, 8.524], [9.77, 1.144, 8.889], [4.413, 2.364, 6.933], [9.082, 6.291, 14.658], [8.202, 1.289, 9.293], [2.406, 7.397, 13.992], [1.189, 4.68, 8.283], [5.832, 3.13, 6.625], [4.718, 1.615, 13.257], [2.469, 7.542, 7.664], [9.342, 5.638, 5.736], [1.03, 7.019, 13.297], [4.597, 0.421, 12.123], [9.357, 4.074, 6.183], [6.7, 7.83, 8.649], [0.802, 9.751, 7.663], [1.674, 6.276, 10.01], [0.252, 5.694, 9.144], [4.373, 0.968, 6.085], [9.897, 6.681, 8.144], [2.63, 5.498, 6.201], [8.803, 6.004, 13.064], [3.447, 0.871, 9.086], [7.776, 2.013, 13.324], [0.533, 9.814, 10.226], [3.95, 5.002, 11.111], [9.22, 3.693, 12.153], [7.42, 2.819, 6.905], [1.883, 1.278, 8.903], [6.37, 3.825, 12.103], [0.444, 3.66, 6.095], [4.423, 2.023, 8.521], [1.805, 4.212, 6.827], [0.62, 0.262, 8.902], [9.981, 7.962, 17.39], [3.784, 10.035, 8.225], [9.432, 7.019, 6.604], [6.34, 7.835, 7.071], [8.947, 5.069, 15.756], [9.774, 5.424, 10.404], [5.902, 7.392, 10.014], [0.08, 6.968, 14.671], [8.34, 2.939, 5.497], [7.462, 1.465, 7.838], [8.816, 10.248, 18.617], [3.932, 0.729, 10.659], [5.481, 5.17, 11.732], [9.796, 5.18, 12.024], [4.279, 5.738, 16.745], [3.541, 6.37, 7.249], [8.438, 3.956, 7.581], [7.545, 10.385, 9.77], [2.795, 9.296, 5.927], [7.789, 2.943, 12.005], [5.598, 9.187, 6.507], [8.803, 9.395, 11.746], [0.24, 7.899, 6.06], [10.44, 9.544, 11.71], [7.742, 3.046, 22.485], [4.106, 5.796, 18.342], [7.463, 6.515, 20.444], [10.436, 2.399, 14.982], [7.741, 10.047, 22.486], [3.903, 1.292, 22.982], [8.046, 10.101, 14.399], [1.238, 6.541, 24.077], [7.785, 1.294, 24.442], [10.27, 6.543, 22.683], [10.269, 3.043, 22.685], [8.152, 3.215, 20.1], [2.532, 4.792, 24.453], [1.238, 3.041, 24.078], [5.575, 9.596, 15.268], [3.447, 4.672, 15.832], [9.005, 1.354, 20.827], [7.785, 4.794, 24.44], [6.492, 3.041, 24.072], [9.061, 8.013, 20.735], [9.155, 4.792, 22.97], [4.873, 3.087, 20.195], [7.501, 6.164, 16.997], [10.402, 0.833, 19.29], [0.092, 1.292, 24.498], [3.073, 9.837, 16.182], [10.434, 9.905, 15.574], [5.346, 1.291, 24.503], [6.461, 4.551, 20.341], [3.469, 8.303, 20.776], [1.238, 10.041, 24.078], [0.091, 4.793, 24.499], [2.492, 6.545, 22.496], [7.672, 3.456, 18.025], [6.467, 0.791, 14.434], [9.182, 4.743, 20.941], [6.386, 1.94, 17.587], [10.268, 10.042, 22.687], [1.558, 1.511, 20.276], [4.056, 1.333, 20.91], [5.016, 10.042, 22.69], [6.492, 6.541, 24.071], [2.533, 1.295, 24.454], [5.345, 8.291, 24.503], [4.848, 9.12, 17.115], [9.155, 1.292, 22.97], [0.291, 0.276, 12.665], [2.49, 3.046, 22.495], [7.743, 6.546, 22.485], [10.497, 7.615, 19.244], [1.058, 5.889, 19.969], [2.533, 8.294, 24.452], [3.905, 8.292, 22.98], [1.976, 7.59, 18.359], [2.962, 6.554, 19.839], [5.345, 4.792, 24.503], [7.784, 8.293, 24.44], [10.01, 2.992, 19.116], [2.722, 10.23, 20.343], [9.763, 0.738, 14.287], [0.091, 8.291, 24.5], [5.016, 3.042, 22.69], [4.104, 7.291, 16.19], [6.492, 10.041, 24.072], [9.156, 8.292, 22.97], [0.77, 1.392, 17.546], [6.557, 1.85, 19.804], [8.488, 6.235, 18.734], [5.017, 6.541, 22.688], [3.903, 4.791, 22.982], [2.49, 10.048, 22.496], [3.515, 4.602, 20.732], [1.394, 8.358, 16.227], [8.016, 7.306, 15.322], [4.48, 2.626, 18.295], [4.029, 9.553, 12.698], [5.825, 5.203, 16.323], [0.834, 9.516, 19.771], [7.275, 10.045, 20.148], [2.853, 1.262, 17.172], [4.919, 3.851, 14.543], [7.916, 1.418, 16.19], [9.554, 2.974, 16.777], [5.412, 2.096, 15.763], [4.497, 7.953, 13.968], [0.508, 8.124, 12.247], [8.355, 9.391, 16.57], [6.364, 8.06, 20.233], [1.018, 3.72, 20.663], [6.228, 10.446, 17.859], [6.551, 7.857, 17.349], [3.648, 10.243, 18.583]]}, "structure_after_r2SCAN": {"cell_angstrom": [10.5, 10.5, 30.0], "elements": "O O O O O O Si O Si Si Si O O O O O Si Si Si O O O O O O Si Si Si O O O Si O O O O Si O O O O Si O O O O Si Si O O Si Si O O Si O O O O O Si Si Si Si O O O Si O O O Si O O Hf O O Hf O Hf O O O Hf O Hf O O O O Hf O Hf Hf Hf Hf O O O O O O Hf O O O Hf O Hf O O O O Hf O O Hf Hf O O O Hf O O Hf O Hf O O O Hf Hf O O O Hf Hf O O O O Hf O O Sm O O O O O Gd Gd Sm O Gd O Sm O Sm O Gd O O O", "tags": "10111001101101000101001001100010000101111001000010001111001111100101010121112212222122111221211121121122211112112222121221122112211122122111222111111111111111111111", "positions_angstrom": [[7.847, 2.343, 10.44], [5.072, 6.774, 6.794], [6.334, 5.913, 10.539], [5.197, 5.801, 13.138], [0.695, 5.484, 12.566], [7.881, 7.636, 6.457], [1.552, 8.604, 6.8], [6.432, 8.378, 11.161], [3.274, 6.004, 9.965], [4.148, 9.952, 6.632], [7.277, 9.752, 11.224], [4.252, 7.365, 10.039], [2.979, 3.093, 6.702], [6.216, 0.19, 12.058], [3.766, 5.393, 8.524], [9.77, 1.144, 8.889], [4.413, 2.364, 6.933], [8.889, 6.315, 14.517], [8.202, 1.289, 9.293], [2.319, 7.331, 13.87], [1.189, 4.68, 8.283], [5.832, 3.13, 6.625], [4.61, 1.658, 13.186], [2.469, 7.542, 7.664], [9.342, 5.638, 5.736], [0.923, 6.972, 13.224], [4.519, 0.44, 12.095], [9.357, 4.074, 6.183], [6.7, 7.83, 8.649], [0.802, 9.751, 7.663], [1.661, 6.277, 9.999], [0.252, 5.694, 9.144], [4.373, 0.968, 6.085], [9.897, 6.681, 8.144], [2.63, 5.498, 6.201], [8.678, 6.024, 12.909], [3.447, 0.871, 9.086], [7.706, 1.986, 13.239], [0.511, 9.779, 10.186], [3.921, 4.972, 11.08], [9.161, 3.673, 12.121], [7.42, 2.819, 6.905], [1.883, 1.278, 8.903], [6.319, 3.789, 11.995], [0.444, 3.66, 6.095], [4.423, 2.023, 8.521], [1.805, 4.212, 6.827], [0.62, 0.262, 8.902], [9.767, 7.969, 17.303], [3.784, 10.035, 8.225], [9.432, 7.019, 6.604], [6.34, 7.835, 7.071], [8.69, 5.082, 15.588], [9.739, 5.389, 10.349], [5.901, 7.389, 10.013], [-0.091, 6.957, 14.556], [8.34, 2.939, 5.497], [7.462, 1.465, 7.838], [8.591, 10.342, 18.502], [3.877, 0.756, 10.639], [5.469, 5.143, 11.679], [9.716, 5.155, 11.964], [3.961, 5.828, 16.703], [3.541, 6.37, 7.249], [8.438, 3.956, 7.581], [7.523, 10.391, 9.763], [2.795, 9.296, 5.927], [7.731, 2.938, 11.955], [5.598, 9.187, 6.507], [8.772, 9.482, 11.754], [0.24, 7.899, 6.06], [10.419, 9.525, 11.67], [7.433, 3.144, 22.331], [3.829, 5.881, 18.298], [7.176, 6.591, 20.282], [10.254, 2.394, 14.827], [7.432, 10.145, 22.332], [3.594, 1.39, 22.828], [7.893, 10.173, 14.278], [0.929, 6.639, 23.923], [7.476, 1.392, 24.288], [9.961, 6.641, 22.529], [9.96, 3.141, 22.531], [7.871, 3.323, 19.945], [2.223, 4.89, 24.299], [0.929, 3.139, 23.924], [5.477, 9.698, 15.237], [3.046, 4.774, 15.848], [8.753, 1.477, 20.69], [7.476, 4.892, 24.286], [6.183, 3.139, 23.918], [8.752, 8.107, 20.576], [8.846, 4.89, 22.816], [4.608, 3.178, 20.109], [7.208, 6.166, 16.82], [10.135, 0.94, 19.169], [-0.217, 1.39, 24.344], [2.948, 9.961, 16.046], [10.265, 9.942, 15.455], [5.036, 1.389, 24.349], [6.187, 4.637, 20.203], [3.195, 8.412, 20.675], [0.929, 10.139, 23.924], [-0.218, 4.891, 24.345], [2.182, 6.643, 22.342], [7.365, 3.544, 17.87], [6.334, 0.886, 14.42], [8.886, 4.846, 20.792], [6.09, 2.02, 17.516], [9.959, 10.14, 22.532], [1.333, 1.605, 20.065], [3.784, 1.414, 20.775], [4.707, 10.14, 22.536], [6.183, 6.639, 23.917], [2.224, 1.393, 24.3], [5.036, 8.389, 24.349], [4.623, 9.214, 17.05], [8.846, 1.39, 22.816], [0.342, 0.238, 12.619], [2.181, 3.144, 22.341], [7.434, 6.644, 22.331], [10.27, 7.743, 19.154], [0.778, 6.014, 19.855], [2.224, 8.392, 24.298], [3.595, 8.39, 22.826], [1.758, 7.711, 18.323], [2.693, 6.65, 19.789], [5.036, 4.89, 24.349], [7.475, 8.391, 24.286], [9.72, 3.077, 18.971], [2.452, 10.32, 20.217], [9.648, 0.722, 14.123], [-0.218, 8.389, 24.346], [4.707, 3.14, 22.536], [3.779, 7.393, 16.17], [6.183, 10.139, 23.918], [8.847, 8.39, 22.816], [0.476, 1.464, 17.416], [6.286, 1.967, 19.687], [8.119, 6.26, 18.556], [4.708, 6.639, 22.534], [3.594, 4.889, 22.828], [2.181, 10.146, 22.342], [3.247, 4.7, 20.625], [1.265, 8.367, 16.127], [7.788, 7.312, 15.142], [4.214, 2.722, 18.213], [3.912, 9.581, 12.637], [5.471, 5.293, 16.19], [0.566, 9.626, 19.658], [7.012, 10.108, 20.022], [2.598, 1.362, 17.073], [4.448, 3.864, 14.431], [7.579, 1.49, 16.078], [9.312, 3.025, 16.62], [5.109, 2.161, 15.706], [4.48, 7.964, 13.919], [0.399, 8.059, 12.151], [8.095, 9.413, 16.451], [6.064, 8.11, 19.999], [0.724, 3.83, 20.531], [5.978, 10.516, 17.808], [6.265, 7.855, 17.144], [3.39, 10.296, 18.473]]}, "notes_on_the_results": {"known_limit": "Where our DFT code holds a lanthanide's 4f shell in the core, it uses pslibrary's PAW files with an added f projector. That projector was set by agreement with VASP, so a repeat in VASP isn't wholly independent. "}, "run_times": ["melt and quench of 2 cells with the learned potential PET-MAD, 64 runs (164 atoms): 3,923 to 6,856 s each on 4 vCPUs (AMD EPYC).", "r²SCAN relaxation in VASP, 127 runs (164 atoms): 1,276 to 7,498 s each on 16 vCPUs (AMD EPYC, Intel Xeon).", "HSE06 single point in VASP, 4 runs (164 atoms): 1,474 to 2,266 s each on 16 vCPUs (AMD EPYC)."]}